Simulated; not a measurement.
{"formula": "La2Rh4GeP3", "space_group": "P-4m2", "property": "plasma frequency and Fermi velocity", "method": {"name": "r²SCAN", "program": "The DFT code and BoltzTraP2 26.3.1", "known_error": "In our tests on 28 metals, its plasma frequencies missed the measured ones by 13% in the median and were mostly too high, most of all in the magnets Fe and FeSn, at 1.7 and 2.6 times the measured."}, "notes": ["BoltzTraP2 interpolated the bands from 765 irreducible k-points. The sums over the Fermi surface are at 300 K, without spin–orbit coupling. The plasma frequency is Drude's, unscreened. All electrons are taken to have one mean free path λ, which isn't calculated. Correlations that make electrons heavier are left out.", "These are the figures of the magnetic order that is given, and can change much with that order."], "caution": "The crystal's structure or ground state is in some doubt; see the notes after the results.", "values": {"plasma_frequency_eV": 3.63, "rms_fermi_velocity_1e5_m_per_s": 3.96, "resistivity_times_mean_free_path_1e-16_ohm_m2": 15.6, "lowest_plasma_frequency_eV": 1.94, "highest_plasma_frequency_eV": 4.23, "resistivity_times_mean_free_path_along_best_axis_1e-16_ohm_m2": 11.6, "resistivity_times_mean_free_path_along_worst_axis_1e-16_ohm_m2": 49.9, "spin_polarisation_of_current_percent": 4}, "structure": {"cell": {"a": 4.213, "c": 9.752}, "sites": [["La", "2g", 0, 0.5, 0.2547], ["Rh", "1a", 0, 0, 0], ["Rh", "1b", 0.5, 0.5, 0], ["Rh", "2g", 0, 0.5, 0.6234], ["Ge", "1c", 0.5, 0.5, 0.5], ["P", "1d", 0, 0, 0.5], ["P", "2g", 0, 0.5, 0.8685]], "relaxed_in": "r²SCAN", "starting_structure": "a calculated one from the Alexandria database"}, "ground_state": {"method": "r²SCAN", "program": "dft", "energy_above_hull_meV_per_atom": 36, "magnetic_order": "ferromagnetic", "kind_of_order_is_decided_in_this_method": false}, "notes_on_the_results": {"notes": ["The plasma frequency is 4.23 eV in the ab plane and 1.94 along c, with a root mean square of 3.63.", "The resistivity times λ is 11.6 × 10⁻¹⁶ Ω m² in the ab plane and 49.9 along c, with a harmonic mean of 15.6.", "The mean plasma frequency is 2.62 eV for the majority spin and 2.51 eV for the minority spin, which add in squares. In these sums the two spins have 0.34 and 0.22 states per eV and atom, with root-mean-square velocities of 3.65 and 4.39 × 10⁵ m/s. With one relaxation time, the current's spin polarisation is 4%, in favour of the majority spin.", "The remaining notes are on the crystal's structure and ground state.", "The magnetic order is undecided, since the lowest states are too close to rank with confidence. DFT often gives a metal weak moments that the real one lacks, so this one's may not be real.", "The ground state leaves out spin–orbit coupling, which is strong on Rh, and can change or remove the moments, and with them the order and any gap."]}, "run_times": {"this_property": ["r²SCAN single point with band energies, 8 runs (10 atoms, 576 k-points, spin-polarised): from 26 s (bands at 56 k-points) to 65 s (bands at 320 k-points) on 16 vCPUs (AMD EPYC), summing to 6.5 min.", "BoltzTraP2, band interpolation and Boltzmann transport, 4 runs (10 atoms, 14 bands): from 5 s (56 irreducible k-points) to 10 s (765 irreducible k-points) on 4 vCPUs (AMD EPYC), summing to 26 s.", "Together these used 1.8 vCPU-hours."]}}